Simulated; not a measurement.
{"formula": "Fe3Sn2", "space_group": "R-3m", "property": "the elastic constants, and the bulk, shear and Young's moduli, in a hybrid", "method": {"name": "small strains in a hybrid, starting from the crystal as relaxed in r²SCANh", "program": "dft", "run_in": "r²SCANh", "as_run": ["There are no elastic constants in r²SCANh. A strained cell's energy doesn't fit a stress that is linear in the strain, as happens near an instability. That was in r²SCAN at r²SCANh's lattice, where the cells are first relaxed, so none was run in r²SCANh."], "in_general": "The crystal is strained slightly along each independent direction, in the hybrid that relaxed it and its own magnetic order. Each cell's atoms are relaxed on a coarse k-mesh, and r²SCAN's change of stress on a fine one corrects for that, except in a magnetic or correlated insulator, or where a strain nearly closes r²SCAN's gap. The moduli are Hill's means at 0 K. The DFT code relaxes the crystal and each strained cell's atoms, and gives the stresses. Our own scripts combine them and fit the constants."}, "values": {"bulk_modulus_in_GPa": null, "shear_modulus_in_GPa": null, "Young's_modulus_in_GPa": null}, "structure": {"cell": {"a": 5.35, "c": 20.477}, "sites": [["Fe", "18h", 0.1603, 0.8397, 0.4454], ["Sn", "6c", 0, 0, 0.105], ["Sn", "6c", 0, 0, 0.3308]], "relaxed_in": "r²SCANh", "starting_structure": "a calculated one from the Materials Project"}, "notes_on_the_results": {"notes": ["There are no elastic constants in r²SCANh. A strained cell's energy doesn't fit a stress that is linear in the strain, as happens near an instability. That was in r²SCAN at r²SCANh's lattice, where the cells are first relaxed, so none was run in r²SCANh."]}, "run_times": {"this_calculation": ["r²SCAN relaxation in a fixed cell for the elastic constants, 5 runs (10 atoms, 11×11×11 k-mesh, spin-polarised): from 5.1 min (6 steps) to 23 min (11 steps) on 16 vCPUs, summing to 56 min."]}}